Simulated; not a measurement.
{"formula": "CeOsSi3", "space_group": "I4mm", "property": "relaxed structure and formation energy", "method": {"name": "r²SCAN", "program": "dft", "known_error": "On alloys and other crystals with few anions or none in our tests, it missed measured formation enthalpies by 0.05 eV per atom and volumes by 1.5% on average."}, "notes": ["A learned potential took the relaxation's first steps, and DFT finished it. No distortion of lower symmetry was looked for, except any that an order of spins or orbitals brings, so the crystal may be unstable against one.", "The values with spin–orbit coupling rest on a further run, with no atom moved and the spins started along c. All the others leave it out.", "The hull is built from a list of measured and predicted phases of these elements, in the same method. Most of those were relaxed by a learned potential and then loosely by DFT, which in a few left the potential's cell as it was.", "In our tests the cohesive energies of 22 transition metals missed by 0.4 eV per atom on average, and a compound carries its elements' errors in proportion.", "The states at the Fermi level are averaged over about 0.1 eV.", "A label such as Si1 counts that element's sites, in the structure's order.", "The formation energy is relative to fcc Ce, hcp Os and diamond Si.", "Our list of phases has no other structure of this formula, so none was compared.", "r²SCAN leaves the 4f electron of trivalent Ce at the Fermi level, which can make an insulator a metal. A partly filled 4f shell has several states in r²SCAN, and a calculation can end in one that is up to 0.1 eV per atom above the lowest.", "r²SCAN can give a metal moments that are too large, or that the real one lacks, and can choose the wrong order.", "The moment on Ce is the spin alone, without the orbital moment, which opposes the spin and is usually larger."], "caution": "Some of these results are doubtful; see the notes after them.", "values": {"formation_energy_eV_per_atom": -0.676, "energy_above_hull_meV_per_atom": 0, "cohesive_energy_eV_per_atom": 5.9, "band_gap_eV": 0.0, "states_at_fermi_level_per_eV_per_atom": 0.62, "unenhanced_sommerfeld_coefficient_mJ_per_K2_per_mol_of_atoms": 1.46, "density_g_per_cm3": 7.77, "volume_Å3_per_atom": 17.71, "magnetic_order": "antiferromagnetic", "kind_of_order_is_decided_in_this_method": false, "net_moment_μB_per_formula_unit": 0.0, "formation_energy_with_spin_orbit_eV_per_atom": -0.671, "band_gap_with_spin_orbit_eV": 0.0, "states_at_fermi_level_with_spin_orbit_per_eV_per_atom": 0.57, "dimensions_of_bonding": 3, "is_polar": true, "nearest_neighbours_Å": {"Os–Si": 2.34, "Ce–Si": 3.07}, "neighbours": {"Ce": "12 Si (4 at 3.07, 4 at 3.13 and 4 at 3.41 Å) and 5 Os (4 at 3.38 and 1 at 3.39 Å)", "Os": "5 Si (1 at 2.34 and 4 at 2.36 Å) and 5 Ce (4 at 3.38 and 1 at 3.39 Å)", "Si1": "1 Os at 2.34 Å, 4 Si at 2.63 Å and 4 Ce at 3.07 Å", "Si2": "2 Os at 2.36 Å (126° apart), 2 Si at 2.63 Å and 4 Ce (2 at 3.13 and 2 at 3.41 Å) [4 more Si at 2.98 Å]"}, "lowest_mixture_of_other_formulas": [{"formula": "Ce2Os3Si5", "space_group": "C2/c", "share_of_atoms": 0.4, "formation_energy_eV_per_atom": -0.761, "structure_is_by_analogy": true}, {"formula": "CeSi2", "space_group": "I4_1/amd", "share_of_atoms": 0.36, "formation_energy_eV_per_atom": -0.676, "structure_is_from": "the Materials Project"}, {"formula": "OsSi2", "space_group": "Cmce", "share_of_atoms": 0.24, "formation_energy_eV_per_atom": -0.479, "structure_is_from": "the Materials Project"}], "energy_above_that_mixture_meV_per_atom": -13}, "structure": {"cell": {"a": 4.211, "c": 9.985}, "sites": [["Ce", "2a", 0, 0, 0], ["Os", "2a", 0, 0, 0.3391], ["Si", "2a", 0, 0, 0.5734], ["Si", "4b", 0, 0.5, 0.2314]], "relaxed_in": "r²SCAN", "before_relaxation": {"source": "a calculated one from the Materials Project", "space_group": "I4mm", "cell": {"a": 4.213, "c": 9.991}, "sites": [["Ce", "2a", 0, 0, 0], ["Os", "2a", 0, 0, 0.3388], ["Si", "2a", 0, 0, 0.573], ["Si", "4b", 0, 0.5, 0.2311]]}}, "measured": ["Measurements find no magnetic order (quoted by Kimura and Bonalde, arXiv:1201.1648, 2012)."], "notes_on_the_results": {"notes": ["The relaxed crystal is itself among the listed phases, one from the Materials Project, and the Materials Project or the COD lists a sample in its space group.", "The magnetic order is undecided, since the lowest states are too close to rank with confidence."]}, "run_times": {"relaxation_and_ground_state": ["r²SCAN single point, 7 runs: from 13 s (5 atoms, 512 k-points, light settings) to 2.1 min (10 atoms, 486 k-points, spin-polarised) on 4 vCPUs (AMD EPYC), summing to 6.3 min.", "r²SCAN single point (10 atoms, 256 k-points, spin-polarised, light settings): 30 s on 16 vCPUs (AMD EPYC).", "r²SCAN relaxation (5 atoms, 512 k-points, spin-polarised, 5 steps): 30 s on 16 vCPUs (AMD EPYC).", "r²SCAN single point with band energies (10 atoms, 486 k-points, bands at 126 k-points, spin-polarised): 53 s on 16 vCPUs (AMD EPYC).", "r²SCAN single point with density of states (10 atoms, 147 k-points, 1,176-point k-mesh for the density of states, spin-polarised): 26 s on 16 vCPUs (AMD EPYC).", "r²SCAN+SOC single point with density of states (10 atoms, 147 k-points, 1,176-point k-mesh for the density of states): 2.1 min on 16 vCPUs (AMD EPYC).", "Together these used 96 vCPU-minutes."]}}